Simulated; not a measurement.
{"formula": "Cs3Na3CdBr8", "space_group": "R-3m", "property": "band gap", "method": {"name": "HSE06, without phonons or spin–orbit coupling, but for the values that name the coupling", "program": "dft"}, "notes": ["Coordinates of k are in the reciprocal axes of the conventional cell."], "structure": {"cell": {"a": 8.658, "c": 24.654}, "sites": [["Cs", "9d", 0.5, 0, 0.5], ["Na", "9e", 0.5, 0, 0], ["Cd", "3a", 0, 0, 0], ["Br", "6c", 0, 0, 0.2681], ["Br", "18h", 0.1574, 0.8426, 0.0625]], "relaxed_in": "r²SCAN+rVV10", "starting_structure": "a calculated one from the Alexandria database"}, "values": {"band_gap_eV": 4.48, "gap_type": "indirect", "valence_top_at": "zone-boundary point k = (0, 0.5, 1)", "conduction_bottom_at": "Γ", "least_direct_gap_eV": 4.53, "least_direct_gap_at": "Γ", "band_gap_with_spin_orbit_eV": 4.39}, "ground_state": {"method": "r²SCAN+rVV10", "program": "dft", "energy_above_hull_meV_per_atom": 63, "band_gap_eV": 3.8, "magnetic_order": "none"}, "notes_on_the_results": {"notes": ["The gap with spin–orbit coupling is HSE06's, less the 0.09 eV that the coupling takes from the gap in r²SCAN on this structure.", "In r²SCAN the coupling makes the gap direct."], "on_the_method": {"known_error": "In our tests on ten ionic halides to which it gave 4 to 6 eV, HSE06 was 1.1 to 2.6 eV narrower than the measured band gap."}}, "run_times": {"this_property": ["HSE06 single point with band energies (15 atoms, 16 k-points, bands at 2 k-points): 30 s on 16 vCPUs (Intel Xeon).", "r²SCAN single point, 2 runs (15 atoms): 11 s (25 k-points) and 23 s (108 k-points) on 4 vCPUs (Intel Xeon).", "r²SCAN single point with band energies (15 atoms, 25 k-points, bands at 28 k-points): 9 s on 16 vCPUs (Intel Xeon).", "r²SCAN single point with band energies (15 atoms, 25 k-points, bands at 19 k-points): 19 s on 4 vCPUs (Intel Xeon).", "r²SCAN+SOC single point with band energies (15 atoms, 25 k-points, with a search for the band edges over many further k-points): 10 s on 16 vCPUs (AMD EPYC).", "Together these used 17 vCPU-minutes.", "Of these, the runs added for a study of the band edges with spin–orbit coupling (methods run: r²SCAN, r²SCAN+SOC) used 8.6 vCPU-minutes.", "A calculation may also rest on runs that weren't added for it."]}}